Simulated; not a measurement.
{"formula": "Bi(SO4)F", "space_group": "C2/m", "property": "electric field gradients and quadrupole couplings", "method": {"name": "r²SCAN", "program": "dft", "known_error": "In our tests on 74 crystals, 83 quadrupole couplings of various elements lay typically 10% from the measured ones, and within 25% four times in five, though small ones can be far off."}, "notes": ["The gradients are for atoms at rest. Vzz is the tensor's principal value of largest size. A coupling is the size of eQVzz/h, for the isotope's tabulated quadrupole moment Q (Stone, IAEA, INDC(NDS)-0833, 2021, and for Bi arXiv:2503.19488). A site's number counts its element's sites in the structure's order. The gradients are calculated with harder PAW data than usual, which can change the gradients at elements other than Bi by about a tenth.", "Spin–orbit coupling is left out, which can move the gradients at and beside Bi. In our tests it moved some heavy elements' by next to nothing, and Bi's in Bi₂Se₃ by over half.", "The remaining notes are on the crystal's structure and ground state.", "With spin–orbit coupling a gap in r²SCAN is usually too narrow, so it needn't be nearer the real one than the gap without."], "caution": "Some of these results are doubtful; see the notes after them.", "values": {"sites": {"Bi": {"Vzz_1e21_V_per_m2": -17.5, "asymmetry": 0.12, "Vzz_axis": "at 14° to its shortest bond (to F)", "isotope": "209Bi", "quadrupole_coupling_size_MHz": 178, "highest_NQR_line_MHz": 29.7}, "S": {"Vzz_1e21_V_per_m2": -2.58, "asymmetry": 0.85, "isotope": "33S", "quadrupole_coupling_size_MHz": 4.33, "highest_NQR_line_MHz": 2.41}, "O1": {"Vzz_1e21_V_per_m2": 14.3, "asymmetry": 0.03, "isotope": "17O", "quadrupole_coupling_size_MHz": 8.83, "highest_NQR_line_MHz": 2.65}, "O2": {"Vzz_1e21_V_per_m2": 13.6, "asymmetry": 0.12, "isotope": "17O", "quadrupole_coupling_size_MHz": 8.44, "highest_NQR_line_MHz": 2.53}, "O3": {"Vzz_1e21_V_per_m2": 14.4, "asymmetry": 0.32, "isotope": "17O", "quadrupole_coupling_size_MHz": 8.91, "highest_NQR_line_MHz": 2.62}, "F": {"Vzz_1e21_V_per_m2": 8.18, "asymmetry": 0.33}}}, "structure": {"cell": {"a": 9.209, "b": 7.071, "c": 6.586, "beta": 106.52}, "sites": [["Bi", "4i", 0.2072, 0, 0.1424], ["S", "4i", 0.3479, 0, 0.7253], ["O", "4i", 0.2408, 0, 0.5124], ["O", "4i", 0.4957, 0, 0.2784], ["O", "8j", 0.1849, 0.3339, 0.1517], ["F", "4i", 0.0233, 0, 0.8226]], "relaxed_in": "r²SCAN", "starting_structure": "a calculated one from the Alexandria database"}, "ground_state": {"method": "r²SCAN", "program": "dft", "energy_above_hull_meV_per_atom": 12, "magnetic_order": "none"}, "notes_on_the_results": {"notes": ["By Löwdin's projections, Bi's p orbital along the axis of Vzz holds 0.44 electrons, and the two across it 0.42 each on average. These counts move charge from anions to cations, so they compare only between sites with like neighbours, and to about 0.03 electron. In our tests an imbalance of under 0.2 electron followed the gradient poorly.", "Where the asymmetry is near 1, Vzz's sign and axis say little.", "The remaining notes are on the crystal's structure and ground state.", "Another structure of this formula, one built by analogy with a form of YSO₄F, in space group Pnma, lies 9 meV per atom below the crystal.", "Without spin–orbit coupling, a wide gap in r²SCAN of an oxide of Bi is typically within about 10% of the measured edge of absorption."]}, "run_times": {"this_property": ["r²SCAN single point with electric field gradients (14 atoms, 192 k-points, 800 eV cutoff): 40 s on 4 vCPUs (AMD EPYC).", "r²SCAN single point (14 atoms, 192 k-points): 21 s on 4 vCPUs (AMD EPYC).", "Together these used 4.1 vCPU-minutes."]}}